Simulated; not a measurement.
{"material": "amorphous SiO₂/largely crystalline HfO₂ with an oxide layer of 50% Cs and 50% Tl", "family": "dipole layers between amorphous silica and largely crystalline hafnia", "design": {"dopant": "Tl", "codopant": "Cs", "share": 50}, "added_cations_1e14_per_cm2": {"Cs": 3.63, "Tl": 3.63}, "method": "Learned potentials made this structure. NEP89 quenched the two films, and PET-MAD relaxed them, and then, with every mass set to 25 u, melted the middle of the stack at 5000 K, held it at 3200 K for 4.5 ps, cooled it to 1400 K in 9 ps and then to 100 K, and relaxed it. r²SCAN at 500 eV (PAW, Γ point, dipole correction) then relaxed it for up to 12 steps, towards 0.12 eV/Å. Atoms tagged 0 stayed where the potentials put them, and those tagged 2 moved as one body. The undoped stacks' and crystalline oxides' values were calculated beforehand in the DFT code, with the same PAW files. A threshold shift is the vacuum step of a blank, which is the same stack with a layer of HfO₂, less this stack's.", "check_against_measurements": "This method missed its check: for six elements, differences between mean shifts were 0.32 V off, where 0.25 was allowed and predicting no change gives 0.44. That supports a large change's direction, and not its size. The other quantities are unchecked. No measured shift was compared for Cs. No measured shift was compared for Tl.", "limits": "There is no silicon channel, gate metal or fixed charge, and the layer was put at the interface by hand. The potentials have no explicit long-range electrostatics. PET-MAD's energies favour large dipoles more than r²SCAN's do, so it probably exaggerates differences between layers. The slab's free faces can set its gap. The melt's height is fixed by an assumed volume for each oxide, which the added thickness mostly repeats.", "note": "This is one small glass. Its step scatters from glass to glass by 0.6 to 1.2 V, depending on the layer, so only the mean of many is a prediction. A state's shares are as the DFT code divides it among the atoms, and another division would give other shares.", "zero_of_the_shifts": "The blank only adds HfO₂ to HfO₂, which should shift nothing, yet its vacuum step lies 0.26 ± 0.05 V from that of the stack with no layer, for an unknown cause. So the zero of these shifts is unsure by about that much, and those from the blank were mostly more negative than the measured ones.", "threshold_shift_of_all_cells_V": {"mean": -1.722, "standard_error": 0.103, "cells": 122, "mean_from_the_stack_with_no_layer": -1.457}, "r2SCAN": {"vacuum_step_hafnia_less_silica_eV": 0.701, "slab_gap_eV": 3.225, "highest_filled_state_shares": {"Si": 0.0, "O": 0.63, "Hf": 0.04, "Tl": 0.31, "Cs": 0.01}, "lowest_empty_state_shares": {"Si": 0.19, "O": 0.67, "Hf": 0.02, "Tl": 0.04, "Cs": 0.08}, "threshold_shift_V": -2.394, "largest_force_left_eV_per_angstrom": 0.098, "dopants": {"Cs": {"effective_coordination_number": 5.53, "oxygen_bond_angstrom": 3.145, "share_of_its_oxygens_on_Si": 0.77, "share_of_its_oxygens_on_Hf": 0.36}, "Tl": {"effective_coordination_number": 3.14, "oxygen_bond_angstrom": 2.578, "share_of_its_oxygens_on_Si": 0.45, "share_of_its_oxygens_on_Hf": 0.64}}, "Si_O_Si_bridges": 43, "oxygens_on_one_Si": 9, "O_O_bonds": 0}, "structure_from_the_learned_potentials": {"cell_angstrom": [10.5, 10.5, 30.0], "elements": "Si O O O O O Si O O O O O Si Si O Si O O O Si O O O Si O Si Si Si O O Si Si O Si Si Si O O O Si Si O Si O O Si O O O O O Si O Si O O O O Si O Si O Si O O O O O O O O O O O O O O O Hf Hf O O O O O Hf Hf Hf Hf O O O O O O O Hf O Hf Hf O Hf O Hf Hf O O O O O Hf O O O O O O Hf O O O Hf O O Hf Hf O Hf O O Hf O Hf Hf O Hf O O O O O O Hf Hf O Tl Cs Cs Tl Tl Cs Cs Tl O O O", "tags": "110111110011111110000100100001110110001000001000001010101010001011100111111222121221212111212211212222212221112112122112121111122212212211122211111111111111", "positions_angstrom": [[10.016, 3.099, 14.14], [0.475, 6.346, 12.305], [5.498, 1.942, 7.854], [5.797, 7.902, 11.874], [8.247, 3.667, 10.905], [3.706, 7.729, 10.144], [2.55, 6.833, 9.458], [2.255, 5.653, 10.481], [8.62, 5.064, 6.755], [3.021, 6.167, 8.061], [3.153, 1.784, 12.507], [6.204, 5.434, 11.032], [4.931, 8.64, 10.663], [9.642, 2.947, 11.316], [6.036, 6.018, 13.751], [3.743, 7.054, 17.309], [9.702, 4.699, 13.778], [2.45, 4.68, 5.852], [6.457, 4.384, 8.084], [3.416, 8.642, 6.316], [3.221, 0.674, 7.494], [8.261, 5.824, 9.314], [1.993, 8.897, 7.112], [6.089, 3.212, 7.032], [2.737, 8.341, 17.236], [8.752, 9.887, 7.377], [2.376, 6.126, 6.546], [6.188, 8.374, 7.867], [5.011, 3.895, 6.029], [3.877, 1.655, 9.98], [1.34, 5.115, 11.66], [4.357, 1.173, 11.497], [9.232, 0.253, 6.077], [7.772, 5.171, 10.694], [9.59, 6.231, 13.218], [0.744, 7.982, 7.638], [3.233, 3.182, 7.847], [9.786, 8.64, 7.549], [1.151, 7.637, 9.183], [7.53, 5.58, 7.871], [8.826, 3.444, 6.656], [0.48, 1.343, 7.695], [0.002, 1.269, 6.135], [3.533, 9.895, 5.285], [2.39, 4.422, 12.655], [3.462, 3.5, 6.248], [7.404, 2.807, 6.185], [4.726, 8.61, 7.249], [8.807, 0.345, 8.696], [3.287, 2.171, 5.341], [4.964, 7.253, 16.314], [3.953, 1.818, 8.396], [1.104, 2.689, 14.04], [2.821, 0.724, 5.888], [5.783, 1.526, 12.037], [9.991, 2.781, 5.728], [8.222, 6.196, 12.006], [9.069, 2.975, 8.198], [6.408, 6.452, 12.318], [6.768, 6.92, 7.449], [9.789, 1.638, 8.755], [0.836, 6.633, 6.708], [2.6, 3.004, 13.475], [7.237, 9.408, 7.203], [4.305, 9.986, 11.287], [9.371, 2.663, 15.489], [10.072, 1.747, 10.328], [3.229, 7.18, 5.635], [1.272, 0.677, 5.374], [0.293, 4.036, 11.112], [9.433, 2.321, 12.778], [6.046, 8.72, 9.463], [1.022, 5.222, 20.881], [9.011, 5.333, 21.119], [9.064, 1.824, 21.058], [10.101, 5.328, 24.665], [2.044, 5.333, 24.705], [7.612, 3.585, 22.897], [2.475, 1.784, 19.21], [0.896, 0.078, 24.285], [8.96, 8.757, 21.12], [10.138, 3.577, 22.708], [2.045, 8.827, 24.705], [9.027, 10.207, 18.903], [4.846, 5.339, 24.646], [10.278, 0.152, 20.499], [3.476, 8.832, 23.17], [10.305, 3.496, 20.542], [2.474, 5.242, 19.429], [3.712, 8.745, 20.995], [4.847, 1.839, 24.648], [0.937, 8.876, 20.751], [10.138, 7.079, 22.709], [4.887, 7.084, 22.688], [1.005, 1.797, 20.657], [6.187, 1.766, 20.351], [8.729, 5.335, 23.193], [3.851, 3.555, 18.964], [8.728, 1.835, 23.192], [0.896, 7.08, 24.287], [7.614, 7.087, 22.897], [6.137, 0.087, 24.28], [4.846, 8.836, 24.644], [2.435, 8.885, 19.306], [0.898, 3.579, 24.287], [2.358, 0.079, 22.887], [4.886, 3.582, 22.692], [5.55, 2.83, 16.436], [3.087, 5.513, 17.191], [3.774, 5.364, 20.978], [6.138, 3.586, 24.28], [9.162, 3.959, 18.927], [6.664, 7.057, 19.032], [7.286, 5.337, 24.709], [3.686, 1.862, 21.005], [2.36, 3.582, 22.89], [10.101, 8.835, 24.664], [7.977, 8.646, 19.457], [6.452, 4.021, 18.901], [2.048, 1.828, 24.704], [1.291, 0.05, 18.913], [6.138, 7.087, 24.277], [6.297, 5.389, 20.986], [4.009, 7.036, 18.958], [5.224, 7.119, 20.576], [7.76, 5.366, 19.519], [6.251, 9.06, 20.463], [3.478, 1.832, 23.173], [7.289, 1.838, 24.715], [7.61, 0.088, 22.898], [5.258, 3.573, 20.479], [7.286, 8.838, 24.71], [3.476, 5.334, 23.172], [5.045, 0.216, 20.629], [2.358, 7.082, 22.885], [8.728, 8.838, 23.191], [9.185, 7.034, 19.091], [1.324, 3.6, 18.968], [3.855, 0.058, 19.034], [4.885, 0.085, 22.691], [10.106, 1.829, 24.661], [10.136, 0.075, 22.706], [0.021, 7.013, 20.637], [3.814, 3.481, 16.749], [9.248, 7.437, 14.121], [10.397, 4.649, 16.956], [0.111, 10.454, 16.266], [3.19, 7.096, 13.969], [7.494, 2.047, 17.918], [6.38, 3.114, 14.071], [8.129, 10.097, 12.046], [4.719, 10.403, 16.119], [7.025, 6.162, 16.051], [1.472, 7.002, 19.168], [2.702, 1.937, 17.157], [3.552, 3.398, 14.687]]}, "structure_after_r2SCAN": {"cell_angstrom": [10.5, 10.5, 30.0], "elements": "Si O O O O O Si O O O O O Si Si O Si O O O Si O O O Si O Si Si Si O O Si Si O Si Si Si O O O Si Si O Si O O Si O O O O O Si O Si O O O O Si O Si O Si O O O O O O O O O O O O O O O Hf Hf O O O O O Hf Hf Hf Hf O O O O O O O Hf O Hf Hf O Hf O Hf Hf O O O O O Hf O O O O O O Hf O O O Hf O O Hf Hf O Hf O O Hf O Hf Hf O Hf O O O O O O Hf Hf O Tl Cs Cs Tl Tl Cs Cs Tl O O O", "tags": "110111110011111110000100100001110110001000001000001010101010001011100111111222121221212111212211212222212221112112122112121111122212212211122211111111111111", "positions_angstrom": [[10.098, 2.964, 14.157], [0.54, 6.226, 12.4], [5.498, 1.942, 7.854], [5.818, 7.794, 11.872], [8.347, 3.62, 10.885], [3.709, 7.703, 10.142], [2.547, 6.807, 9.478], [2.252, 5.622, 10.491], [8.62, 5.064, 6.755], [3.021, 6.167, 8.061], [3.271, 1.726, 12.517], [6.256, 5.345, 11.021], [4.958, 8.571, 10.688], [9.718, 2.883, 11.343], [6.061, 5.878, 13.754], [4.189, 6.747, 17.447], [9.725, 4.556, 13.805], [2.45, 4.68, 5.852], [6.457, 4.384, 8.084], [3.416, 8.642, 6.316], [3.221, 0.674, 7.494], [8.274, 5.794, 9.31], [1.993, 8.897, 7.112], [6.089, 3.212, 7.032], [3.186, 8.03, 17.362], [8.752, 9.887, 7.377], [2.376, 6.126, 6.546], [6.188, 8.374, 7.867], [5.011, 3.895, 6.029], [3.892, 1.599, 9.968], [1.431, 5.034, 11.724], [4.434, 1.12, 11.475], [9.232, 0.253, 6.077], [7.83, 5.112, 10.701], [9.626, 6.096, 13.27], [0.744, 7.982, 7.638], [3.233, 3.182, 7.847], [9.786, 8.64, 7.549], [1.157, 7.623, 9.177], [7.53, 5.58, 7.871], [8.826, 3.444, 6.656], [0.48, 1.343, 7.695], [0.002, 1.269, 6.135], [3.533, 9.895, 5.285], [2.54, 4.353, 12.67], [3.462, 3.5, 6.248], [7.404, 2.807, 6.185], [4.726, 8.61, 7.249], [8.807, 0.345, 8.696], [3.287, 2.171, 5.341], [5.396, 6.958, 16.44], [3.953, 1.818, 8.396], [1.194, 2.609, 13.987], [2.821, 0.724, 5.888], [5.89, 1.471, 11.921], [9.991, 2.781, 5.728], [8.276, 6.092, 12.028], [9.069, 2.975, 8.198], [6.424, 6.339, 12.332], [6.768, 6.92, 7.449], [9.789, 1.638, 8.755], [0.836, 6.633, 6.708], [2.716, 2.928, 13.507], [7.237, 9.408, 7.203], [4.365, 9.932, 11.302], [9.511, 2.447, 15.502], [10.132, 1.715, 10.308], [3.229, 7.18, 5.635], [1.272, 0.677, 5.374], [0.401, 3.939, 11.177], [9.498, 2.213, 12.78], [6.052, 8.67, 9.464], [1.518, 4.866, 20.993], [9.512, 4.973, 21.21], [9.566, 1.476, 21.145], [10.61, 4.974, 24.77], [2.553, 4.98, 24.809], [8.121, 3.232, 23.001], [2.963, 1.435, 19.323], [1.405, -0.276, 24.39], [9.455, 8.399, 21.206], [10.648, 3.224, 22.812], [2.554, 8.473, 24.809], [9.506, 9.866, 18.997], [5.355, 4.986, 24.751], [10.766, -0.188, 20.608], [3.986, 8.479, 23.274], [10.782, 3.143, 20.646], [2.944, 4.896, 19.558], [4.219, 8.397, 21.098], [5.356, 1.485, 24.752], [1.432, 8.533, 20.871], [10.647, 6.726, 22.813], [5.396, 6.731, 22.792], [1.51, 1.465, 20.763], [6.67, 1.424, 20.422], [9.238, 4.982, 23.297], [4.309, 3.215, 19.024], [9.238, 1.482, 23.297], [1.406, 6.726, 24.391], [8.124, 6.734, 23.001], [6.646, -0.266, 24.384], [5.355, 8.483, 24.748], [2.913, 8.552, 19.446], [1.407, 3.225, 24.392], [2.867, -0.274, 22.991], [5.395, 3.229, 22.796], [5.858, 2.691, 16.375], [3.505, 5.227, 17.287], [4.278, 5.003, 21.067], [6.648, 3.233, 24.384], [9.617, 3.592, 19.007], [7.145, 6.704, 19.122], [7.795, 4.984, 24.814], [4.188, 1.53, 21.092], [2.87, 3.229, 22.994], [10.611, 8.482, 24.769], [8.474, 8.301, 19.547], [6.903, 3.698, 18.976], [2.557, 1.475, 24.809], [1.766, -0.286, 19.03], [6.648, 6.733, 24.381], [6.799, 5.036, 21.091], [4.484, 6.705, 19.073], [5.72, 6.776, 20.685], [8.235, 5.021, 19.628], [6.749, 8.718, 20.548], [3.987, 1.478, 23.277], [7.798, 1.485, 24.819], [8.12, -0.265, 23.002], [5.731, 3.228, 20.568], [7.795, 8.485, 24.815], [3.986, 4.981, 23.277], [5.549, -0.131, 20.739], [2.867, 6.729, 22.99], [9.238, 8.484, 23.295], [9.673, 6.67, 19.188], [1.783, 3.264, 19.04], [4.337, -0.284, 19.146], [5.394, -0.268, 22.796], [10.615, 1.476, 24.765], [10.646, -0.278, 22.81], [0.504, 6.664, 20.749], [4.115, 3.201, 16.82], [9.259, 7.303, 14.158], [10.826, 4.317, 17.09], [0.565, 10.413, 16.422], [3.251, 6.792, 14.345], [7.888, 1.762, 17.973], [6.492, 3.041, 14.028], [8.146, 10.032, 12.235], [5.17, 10.084, 16.293], [7.329, 5.706, 16.176], [1.957, 6.658, 19.294], [3.133, 1.573, 17.239], [3.634, 3.262, 14.762]]}, "run_times": ["melt and quench of 2 cells with the learned potential PET-MAD, 64 runs (156 atoms): 1,880 to 4,487 s each on 4 vCPUs (AMD EPYC, Intel Xeon).", "r²SCAN relaxation, 124 runs (156 atoms): 123 to 1,184 s each on 16 vCPUs (AMD EPYC, Intel Xeon).", "HSE06 single point, 4 runs (156 atoms): 455 to 1,571 s each on 16 vCPUs (AMD EPYC, Intel Xeon)."]}